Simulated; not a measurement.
{"formula": "Ag8Ga6Sn", "space_group": "R-3", "property": "optical response and colour of a metal", "method": {"name": "r²SCAN", "program": "dft", "known_error": "In our tests on 21 metals, its reflectance near 633 nm missed the measured one by 4 percentage points in the median, but by 19 to 28 in copper, TiN and AuAl₂, and in an earlier test by 38 in VN."}, "notes": ["The spectrum is that of independent particles, without local fields or spin–orbit coupling. The free electrons' damping isn't calculated, but taken as 0.1 eV. The transitions between bands are smeared by 0.1 eV, and their lifetimes, which would smooth peaks and dips, are left out.", "A reflectance is a flat surface's at normal incidence, and the colour is that of its mirror reflection in daylight. They and ε are means over polarisations. The film is free-standing and has that mean ε, and the sunlight is AM1.5G. The sphere is far smaller than the wavelength, and a value for a range is a mean over photon energy.", "r²SCAN puts the filled d bands of Ag too high, so any transitions from them begin too low, in a true metal by some tenths of an eV.", "The lowest plasmon is taken as the first energy at which ε₁ rises through zero with an ε₂ under 2, or under 5 if that zero is sharp. The strongest peak of energy loss can lie far higher. Over 8 eV ε₁ often grazes zero, so the plasmon can be many eV wide, and another zero could have counted. Its energy hasn't been tested against measurement.", "The remaining notes are on the crystal's structure and ground state.", "r²SCAN puts grey tin, the reference for Sn, about 0.1 eV per atom too far below white tin, the metal (against the real difference in Mehl et al., arXiv:2010.07168). So a metal's formation energy can be about 0.1 eV too high for each Sn atom, as our fit to measured intermetallics also finds, with a wide scatter. That changes its energy above the hull only where elemental Sn is a competing phase."], "values": {"unscreened_plasma_energy_of_free_electrons_eV": 6.0, "least_unscreened_plasma_energy_over_polarisations_eV": 5.92, "polarisation_of_plasmon_and_onset": "none, as they are those of the mean ε", "lowest_plasmon_eV": 10.36, "interband_onset_eV": null, "reflectance_percent": {"450 nm": 77, "550 nm": 79, "633 nm": 80, "650 nm": 80}, "permittivity_at_633_nm": {"ε1": -25, "ε2": 20}, "interband_ε2": {"0.5 eV": 152, "0.75 eV": 88, "1 eV": 59, "1.25 eV": 42, "1.5 eV": 32, "2 eV": 19, "3 eV": 7.4, "5 eV": 3.5}, "plasmonic_quality_−ε1/ε2_at_633_nm": 1.3, "colour_CIELAB": {"L*": 91, "a*": 0, "b*": 2, "C*": 2}, "sunlight_absorbed_by_an_opaque_piece_percent": 19, "daylight_through_a_10_nm_film_percent": 19, "width_of_hyperbolic_range_eV": 0.0, "absorption_of_a_small_sphere_in_water_um2_per_um3": {"400 to 700 nm": 10, "700 to 1350 nm": 2.1}, "mean_interband_ε2_from_800_to_2500_nm": 67}, "structure": {"cell": {"a": 8.182, "c": 14.534}, "sites": [["Ag", "6c", 0, 0, 0.2062], ["Ag", "18f", 0.0117, 0.3244, 0.1291], ["Ga", "18f", -0.0007, 0.1964, 0.6326], ["Sn", "3a", 0, 0, 0]], "relaxed_in": "r²SCAN", "starting_structure": "a calculated one from the Alexandria database"}, "ground_state": {"method": "r²SCAN", "program": "dft", "energy_above_hull_meV_per_atom": 104, "magnetic_order": "none"}, "notes_on_the_results": {"notes": ["The free electrons' plasma energy is 6.00 eV (5.9 across c and 6.1 along c). With the transitions between bands, the lowest plasmon lies at 10.36 eV, where the mean ε₁ rises through zero and ε₂, with the free electrons' part, is 1.3.", "The mean ε₂ of the transitions between bands is already over 1 at 0.3 eV, the lowest energy that is looked at, so no onset is given. A clear window, in which it stays under 1 just above the plasmon, is looked for only where the plasmon lies under 5 eV.", "At 633 nm, depending on the polarisation, it reflects 81% across c and 76% along c, a contrast of 5 points.", "The absorption of a small sphere of it in water has no strong, clear peak between 0.5 and 5 eV, but rises to 157 μm² per μm³ by 5 eV. The sphere's plasmon needs ε₁ near −3.5 and a small ε₂."]}, "run_times": {"this_property": ["r²SCAN single point with independent-particle optics (15 atoms, 243 k-points, 206 bands, k·p interpolation between the k-points): 51 s on 16 vCPUs (Intel Xeon)."]}}